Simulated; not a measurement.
{"formula": "H2PoCl6", "space_group": "C2/c", "property": "Bader charges", "method": {"name": "r²SCAN+rVV10, with Bader's analysis of the density", "program": "our DFT code", "known_error": "In our tests on over 100 crystals, our DFT code's and VASP's mean charges of an element differed by 0.01 e in the median, and by about 0.3 e at most, in perchlorates, where our DFT code's match a calculation with all the electrons."}, "notes": ["Sites are numbered by element in the order of the structure's list, and are given only where an element's atoms differ by 0.05 e or more.", "A Bader charge is not an oxidation state: in a salt it's usually smaller, and in an alloy it also counts how the atoms share the space.", "Our own script averages the atoms' charges, and gives any maximum of the density on a bond between two like atoms of a non-metal or metalloid to those atoms.", "The values leave out spin–orbit coupling.", "The remaining notes are on the crystal's structure and ground state.", "Nearly all the compounds of Po from which the hull is built are copies of like elements' compounds, so a missing competing phase is likelier than usual.", "Without spin–orbit coupling, the gap in r²SCAN+rVV10 of a compound of Pb, Bi or Po can be far wider than the real one, as it is in PbTe and Bi₂Te₃.", "With spin–orbit coupling a gap in r²SCAN+rVV10 is usually too narrow, so it needn't be nearer the real one than the gap without."], "structure": {"cell": {"a": 12.368, "b": 11.295, "c": 6.397, "beta": 98.67}, "sites": [["H", "8f", 0.1256, 0.0228, 0.469], ["Po", "4e", 0, 0.3861, 0.25], ["Cl", "8f", 0.1232, 0.4186, 0.6196], ["Cl", "8f", 0.1246, 0.2433, 0.1254], ["Cl", "8f", 0.1277, 0.0878, 0.6361]], "relaxed_in": "r²SCAN+rVV10", "starting_structure": "a guess, made by putting other elements into another crystal's structure, with its cell estimated from like compounds, by learned potentials and a fit to DFT's volumes"}, "values": {"mean_charges_e": {"H": 0.35, "Po": 1.99, "Cl": -0.45}, "charges_of_unlike_sites_e": {"Cl1": -0.53, "Cl2": -0.46, "Cl3": -0.35}, "mean_basin_volumes_Å3": {"H": 4.4, "Po": 19.1, "Cl": 32.0}}, "ground_state": {"method": "r²SCAN+rVV10", "program": "our DFT code", "energy_above_hull_meV_per_atom": 7, "magnetic_order": "none"}, "run_times": {"this_property": ["Our DFT code, r²SCAN+rVV10 single point with Bader charges (18 atoms, 90 k-points): 26 s on 16 vCPUs (Intel Xeon)."]}}